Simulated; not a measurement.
{"formula": "RbU3O9", "space_group": "Cmmm", "property": "refractive index and optical absorption", "method": {"name": "r²SCAN+U by independent particles, moved to HSE06's gap, without excitons, local fields, phonons or spin–orbit coupling", "program": "dft", "known_error": "We have no test on magnets, and in our tests on 54 other crystals with direct gaps over 1.2 eV, it missed the refractive index measured below the gap by 3% on average."}, "notes": ["In a magnet one shift for all transitions is crude, and those within an ion's own shell, which colour many such crystals, are missing. With uranium, spin–orbit coupling could lower the edge by anything from almost nothing to about 1.2 eV, and no value from this spectrum is corrected for that. If p, d or f levels of uranium form a band edge, spin–orbit coupling mixes them, which can brighten a weak or forbidden transition, though not one that parity forbids, and can shrink the spread between polarisations. r²SCAN+U misplaces the f levels of uranium, so the transitions from or to them are unreliable.", "Spin–orbit coupling, which is left out, splits a partly filled f shell, and may change the gap and this spectrum markedly.", "The onsets share the error of HSE06's gap. We have no test on such magnets, and in our tests on four magnetic dioxides of actinides HSE06 missed the measured gap by 0.3 eV on average.", "The remaining notes are on the crystal's structure and ground state.", "The ground state's moments on uranium are the spins alone, without the orbital moments that spin–orbit coupling brings. The real moments on uranium, and their order, may be quite different, or they may vanish.", "In our tests on UO₂, CeO₂ and CeF₃, the gap in r²SCAN+U was about 1 to 3 eV too narrow (against the measured gaps in Chen and Kaltsoyannis, J. Phys. Chem. C 126, 11426, 2022; Lukens et al., Chemical Science, 2023; and Itoh et al., Journal of Luminescence, 2009).", "With spin–orbit coupling a gap in r²SCAN+U is usually too narrow, so it needn't be nearer the real one than the gap without.", "r²SCAN+U can choose the wrong magnetic order, or give one to a crystal that really has none.", "With a U, an order of the f orbitals can distort a crystal far more than it really does."], "caution": "Some of these results are doubtful; see the notes after them.", "values": {"refractive_index_at_long_wavelengths": 2.06, "electronic_permittivity": 4.23, "refractive_index_at_589_nm": 2.13, "refractive_index_at_589_nm_by_polarisation": {"along a": 2.11, "along b": 2.12, "along c": 2.17}, "birefringence_at_long_wavelengths": 0.048, "birefringence_at_589_nm": 0.054, "abbe_number": 19, "onset_of_direct_absorption_at_1_per_μm_eV": 4.06, "onset_above_band_gap_eV": 1.25, "onset_of_direct_absorption_at_10_per_μm_eV": 4.2, "direct_absorption_at_589_nm_per_μm": 0, "efficiency_of_an_ideal_solar_cell_0.5_μm_thick_by_direct_absorption_percent": 1.1}, "structure": {"cell": {"a": 8.109, "b": 13.84, "c": 4.172}, "sites": [["Rb", "2a", 0, 0, 0], ["U", "2c", 0.5, 0, 0.5], ["U", "4f", 0.25, 0.25, 0.5], ["O", "2b", 0.5, 0, 0], ["O", "4e", 0.25, 0.25, 0], ["O", "4j", 0, 0.21, 0.5], ["O", "8q", 0.1978, 0.3936, 0.5]], "relaxed_in": "r²SCAN+U (U = 1 eV on uranium)", "starting_structure": "a calculated one from the Alexandria database"}, "ground_state": {"method": "r²SCAN+U", "program": "dft", "energy_above_hull_meV_per_atom": 20, "magnetic_order": "antiferromagnetic"}, "notes_on_the_results": {"notes": ["Every transition is moved up by 1.35 eV, which makes the least direct gap 2.81 eV, as in HSE06. That is also its band gap.", "The transition across r²SCAN+U's least direct gap is forbidden or nearly so: its Kane energy 2|p|²/m is under 0.01 eV. The first transition at that point whose mean Kane energy is 1 eV or more lies 1.36 eV higher.", "Direct absorption that is under 1 per μm, but can still matter in a thick piece, begins at the least direct gap of 2.81 eV.", "Some polarisation reaches 1 per μm at 2.83 eV, but from 2.92 to 4.03 eV none does, and only at 4.24 eV do they all. By axis, it is first reached at 4.08 eV along a, 2.83 eV along b and 4.03 eV along c. In between, the strongest absorption falls back to 0.03 per μm, at 3.00 eV.", "Up to 10 eV, the mean ε₂, smoothed by 0.1 eV, has peaks of 4.5 at 4.8 eV and 5.5 at 7.1 eV.", "Sunlight (AM1.5G) offers 3.0 mA/cm² above the band gap of 2.81 eV, of which a film 500 nm thick on a mirror, with no reflection at its front, absorbs 0.5. With only the radiative loss of a perfect absorber with that gap, a film's efficiency would be 1.1%.", "A weaker band lies below the main absorption, and the onset at 1 per μm may be either's.", "The remaining notes are on the crystal's structure and ground state.", "The crystal's relaxation began in space group P6/mmm with 13 atoms in the primitive cell, and didn't keep that symmetry."]}, "run_times": {"this_property": ["HSE06 single point with band energies (26 atoms, 3×3×3 k-mesh, bands at 5 k-points, spin-polarised): 9.0 min on 16 vCPUs (AMD EPYC).", "HSE06 single point with band energies (26 atoms, 3×3×3 k-mesh, bands at 5 k-points, spin-polarised): 4.4 min on 32 vCPUs (AMD EPYC).", "PBEsol+U single point, 2 runs (26 atoms, 8 k-points, spin-polarised): 28 to 35 s each on 4 vCPUs (Intel Xeon).", "PBEsol+U search for the lowest filling of the orbitals (26 atoms, 8 k-points, spin-polarised, light settings): 3.6 min on 4 vCPUs (Intel Xeon).", "r²SCAN+U single point with independent-particle optics, 2 runs (26 atoms, 90 k-points, spin-polarised): 81 s (1 k-point for the optics, 108 empty bands) and 29 min (165 empty bands, k·p interpolation between the k-points) on 16 vCPUs.", "Together these used 13 vCPU-hours."]}}